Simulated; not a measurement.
{"formula": "NiCuSb4", "space_group": "P2_1/c", "property": "plasma frequency and Fermi velocity", "method": {"name": "r²SCAN", "program": "The DFT code and BoltzTraP2 26.3.1", "known_error": "In our tests on 28 metals, its plasma frequencies missed the measured ones by 13% in the median and were mostly too high, most of all in the magnets Fe and FeSn, at 1.7 and 2.6 times the measured."}, "notes": ["BoltzTraP2 interpolated the bands from 1688 irreducible k-points. The sums over the Fermi surface are at 300 K, without spin–orbit coupling. The plasma frequency is Drude's, unscreened. All electrons are taken to have one mean free path λ, which isn't calculated. Correlations that make electrons heavier are left out."], "values": {"plasma_frequency_eV": 4.47, "rms_fermi_velocity_1e5_m_per_s": 5.92, "resistivity_times_mean_free_path_1e-16_ohm_m2": 15.3, "lowest_plasma_frequency_eV": 4.42, "highest_plasma_frequency_eV": 4.54, "resistivity_times_mean_free_path_along_best_axis_1e-16_ohm_m2": 14.7, "resistivity_times_mean_free_path_along_worst_axis_1e-16_ohm_m2": 15.6}, "structure": {"cell": {"a": 6.363, "b": 6.35, "c": 6.353, "beta": 90.42}, "sites": [["Ni", "2a", 0, 0, 0], ["Cu", "2d", 0.5, 0, 0.5], ["Sb", "4e", 0.1225, 0.134, 0.6362], ["Sb", "4e", 0.3619, 0.627, 0.6245]], "relaxed_in": "r²SCAN", "starting_structure": "a calculated one from the Alexandria database"}, "ground_state": {"method": "r²SCAN", "program": "dft", "energy_above_hull_meV_per_atom": 70, "magnetic_order": "none"}, "notes_on_the_results": {"notes": ["The plasma frequency is 4.54 eV at 9° from the normal to the bc plane, 4.44 along b and 4.42 at 9° from c, with a root mean square of 4.47. On their own k-mesh, these sums have 0.47 states per eV and atom at the Fermi level.", "The resistivity times λ is 14.7 × 10⁻¹⁶ Ω m² at 6° from a and 15.6 across that direction, with a harmonic mean of 15.3."]}, "run_times": {"this_property": ["r²SCAN single point with band energies, 8 runs (12 atoms, 180 k-points): from 10 s (bands at 92 k-points) to 68 s (bands at 320 k-points) on 16 vCPUs, summing to 4.3 min.", "BoltzTraP2, band interpolation and Boltzmann transport, 4 runs (12 atoms, 5 bands): from 4 s (92 irreducible k-points) to 18 s (1,688 irreducible k-points) on 4 vCPUs (AMD EPYC), summing to 33 s.", "Together these used 70 vCPU-minutes."]}}